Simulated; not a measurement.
{"formula": "Na2CdSnO4", "space_group": "P2/m", "property": "band gap", "method": {"name": "HSE06, without phonons or spin–orbit coupling, but for the values that name the coupling", "program": "dft", "known_error": "In our tests on 31 oxides and halides of Zn, Cd, Ga, In, Ge, Sn or Sb, HSE06's gap was nearly always narrower than the measured one, by 0.55 eV on average."}, "notes": ["The change that spin–orbit coupling makes to the gap is from HSE06 made self-consistent with it.", "Coordinates of k are in the reciprocal axes of the conventional cell."], "structure": {"cell": {"a": 5.731, "b": 3.219, "c": 5.751, "beta": 109.73}, "sites": [["Na", "1a", 0, 0, 0], ["Na", "1e", 0.5, 0.5, 0], ["Cd", "1f", 0, 0.5, 0.5], ["Sn", "1g", 0.5, 0, 0.5], ["O", "2m", 0.2738, 0, 0.7105], ["O", "2n", 0.2842, 0.5, 0.2836]], "relaxed_in": "r²SCAN", "starting_structure": "a calculated one from the Alexandria database"}, "values": {"band_gap_eV": 2.81, "gap_type": "indirect, but nearly direct", "valence_top_at": "zone-boundary point k = (0, 0, 0.5)", "conduction_bottom_at": "Γ", "least_direct_gap_eV": 2.83, "least_direct_gap_at": "Γ", "band_gap_with_spin_orbit_eV": 2.81, "least_direct_gap_with_spin_orbit_eV": 2.83}, "ground_state": {"method": "r²SCAN", "program": "dft", "energy_above_hull_meV_per_atom": 28, "band_gap_eV": 1.84, "band_gap_with_spin_orbit_eV": 1.84, "magnetic_order": "none"}, "run_times": {"this_property": ["HSE06 single point (8 atoms, 96 k-points): 15 s on 16 vCPUs (Intel Xeon).", "HSE06 single point with band energies (8 atoms, 45 k-points, bands at 1 k-point): 6 s on 16 vCPUs (Intel Xeon).", "HSE06+SOC single point with band energies (8 atoms, 45 k-points, bands at 1 k-point): 14 s on 16 vCPUs (AMD EPYC).", "Together these used 9.3 vCPU-minutes."]}}